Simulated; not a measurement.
{"formula": "RuGa2", "space_group": "Fddd", "property": "point defect", "of": {"defect": "B on Ga's site"}, "method": {"name": "r²SCAN supercell at one k-point, searched from several starting structures in PBEsol, corrected for its size, and set against HSE06's band edges", "program": "VASP 6.6.1, with our DFT code for the band edges and the permittivity, and pydefect 0.10.1 for the correction", "known_error": "This sort of defect wasn't checked systematically, but donors' levels deeper than 0.1 eV were 0.4 eV from measured ones on average, and anion vacancies' 0.6 eV; formation energies were 0.5 eV off for Schottky and Frenkel pairs, nearly all in halides, and a like calculation of neutral oxygen vacancies was 0.8 eV off."}, "notes": ["Charges from +2 to −2 were calculated, in a supercell of 48 atoms whose images lie 9.5 Å apart. There, at one mean-value k-point, away from Γ, VASP relaxed 13 defect structures with PBEsol, and then, with r²SCAN, the best at each charge that the defect held. A relaxation stops, often at its first step in the second functional, once it is predicted to gain under 4 meV more in the first or 8 meV in the second, and that gain is counted. One that runs out of steps may have up to 50 meV left. The size correction (after Kumagai and Oba) uses a static permittivity of 39 to 95 by axis.", "An electron that might trap itself beside it wasn't sought. Only the nearest neighbours are listed, so longer bonds may be left out.", "The remaining notes are on the crystal's structure and ground state.", "In an intermetallic compound, boride, carbide or silicide of a transition metal, the gap in r²SCAN can be too wide as well as too narrow."], "structure": {"origin_choice": 2, "cell": {"a": 4.726, "b": 8.186, "c": 8.682}, "sites": [["Ru", "8a", 0.125, 0.125, 0.125], ["Ga", "16f", 0.125, 0.4556, 0.125]], "relaxed_in": "r²SCAN", "starting_structure": "a calculated one from the Materials Project"}, "values": {"host_band_gap_eV": 0.58, "stable_charges": [0], "transition_levels": [], "formation_energy_with_fermi_level_at_valence_band_top_eV": {"0": 1.57}, "formation_energy_with_fermi_level_in_mid_gap_eV": 1.57, "growth_for_these_energies": {"favours_the_defect": "most", "chemical_potentials_from_elements_at_0_K_eV": {"B": -0.09, "Ga": -0.28}, "in_equilibrium_with": ["solid RuB₂ from the Materials Project"]}}, "ground_state": {"method": "r²SCAN", "program": "our DFT code", "energy_above_hull_meV_per_atom": 0, "magnetic_order": "none"}, "notes_on_the_results": {"notes": ["Aligned by the mean electrostatic potential, HSE06's valence-band top lies 0.12 eV below r²SCAN's, and its conduction-band bottom 0.19 eV above r²SCAN's, whose gap is 0.28 eV with the supercell's settings. Unless it is said below, a deep level stays put while those edges move, so its depth changes by that edge's shift.", "The defect is neutral at every Fermi level, with no level in the gap.", "At a charge of 0, it has 4 Ru at 2.24 to 2.82 Å and 4 Ga at 2.41 to 2.63 Å, where Ga had 5 Ru at 2.56 to 2.74 Å and 5 Ga at 2.58 to 2.77 Å (of which 1 Ru is now 3.15 Å away and 1 Ga is now 3.04 Å away), and lies 0.4 Å off the site."]}, "run_times": {"this_property": ["Our DFT code, r²SCAN single point (6 atoms, 5×5×5 k-mesh): 5 s on 4 vCPUs (AMD EPYC).", "Our DFT code, HSE06 single point with band energies (6 atoms, 6×6×6 k-mesh, bands at 5 k-points): 66 s on 16 vCPUs (AMD EPYC).", "Our DFT code, r²SCAN single point with band energies (6 atoms, 6×6×6 k-mesh, bands at 4 k-points): 6 s on 4 vCPUs (AMD EPYC).", "Our DFT code, r²SCAN DFPT Γ-point phonons, permittivity and Born charges with their ground state (6 atoms, 256 k-points, 11×11×11 k-mesh for the density and further k-points of its own for the field's response): 62 s on 16 vCPUs (AMD EPYC).", "pydefect, finite-size charge corrections, 12 runs: 2 to 4 s each on 4 vCPUs (AMD EPYC), summing to 36 s.", "Its runs, timed or not, include those on the perfect crystal, and any on an element, but not those behind its hull of competing phases."]}}